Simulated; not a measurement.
{"formula": "SbCNS3F6", "space_group": "P-1", "property": "band gap", "method": {"name": "HSE06, without phonons or spin–orbit coupling, but for the values that name the coupling", "program": "dft"}, "notes": ["Whether the gap is direct is judged in the zone of the magnetic cell, which is twice as large as the crystal's primitive cell and folds its bands.", "That is with the moments along c, and is only an estimate, since a magnet's band edges may be other states in the two methods.", "The remaining notes are on the crystal's structure and ground state.", "A non-collinear magnetic order, of which none was calculated, may be lower.", "r²SCAN+rVV10 can choose the wrong magnetic order, or give one to a crystal that really has none."], "caution": "The crystal's structure or ground state is in some doubt; see the notes after the results.", "structure": {"cell": {"a": 5.178, "b": 8.153, "c": 9.207, "alpha": 98.59, "beta": 93.81, "gamma": 106.04}, "sites": [["Sb", "2i", 0.0185, 0.1506, 0.2696], ["C", "2i", 0.4921, 0.4548, 0.9251], ["N", "2i", 0.3435, 0.4841, 0.82], ["S", "2i", 0.3274, 0.3931, 0.6526], ["S", "2i", 0.3184, 0.6928, 0.1028], ["S", "2i", 0.4123, 0.7609, 0.3256], ["F", "2i", 0.0258, 0.9169, 0.2192], ["F", "2i", 0.0303, 0.3867, 0.3293], ["F", "2i", 0.1467, 0.9023, 0.5597], ["F", "2i", 0.1854, 0.2091, 0.1009], ["F", "2i", 0.3228, 0.9036, 0.8404], ["F", "2i", 0.3628, 0.2071, 0.3845]], "relaxed_in": "r²SCAN+rVV10", "starting_structure": "a measured one from the Crystallography Open Database"}, "values": {"band_gap_eV": 1.6, "gap_type": "direct", "least_direct_gap_eV": 1.6, "band_gap_with_spin_orbit_eV": 1.6, "sizes_of_the_largest_moments_within_atomic_spheres_μB": {"S": 0.19}}, "ground_state": {"method": "r²SCAN+rVV10", "program": "dft", "energy_above_hull_meV_per_atom": 87, "band_gap_eV": 0.8, "band_gap_with_spin_orbit_eV": 0.8, "magnetic_order": "antiferromagnetic"}, "notes_on_the_results": {"notes": ["Spin–orbit coupling doesn't change the gap in r²SCAN+rVV10 on this structure, and so is taken not to change HSE06's.", "The remaining notes are on the crystal's structure and ground state.", "Its volume ends 8% smaller and its cell's a ends 8% shorter than in the measured structure from which it began. The calculation leaves out thermal and zero-point expansion."]}, "run_times": {"this_property": ["HSE06 single point with band energies (48 atoms, 12 k-points, bands at 10 k-points, spin-polarised): 3.8 min on 32 vCPUs (Intel Xeon)."]}}